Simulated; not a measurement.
{"formula": "Nb2Pt", "space_group": "P4_2/mnm", "property": "core-level shift in X-ray photoemission", "of": {"line": "Nb 3d", "reference": "niobium, in space group 229"}, "method": {"name": "r²SCAN without spin–orbit coupling, with a core electron lifted to the Fermi level on one atom in a supercell of 60 atoms, and the valence electrons relaxed (ΔSCF). Our own script subtracts the reference crystal's result", "program": "VASP 6.6.1", "known_error": "In our tests on 43 lines of metals it missed the measured shifts by 0.3 eV on average, and Pd's and Pt's in intermetallics were about 0.6 too high."}, "notes": ["The sites of Nb are numbered as the structure lists them, and a value without a site is the mean over its atoms.", "A positive shift is a higher binding energy than the reference's. The initial-state part is from the level's depth in the ground state, and the screening part is positive where the hole is screened less well than in the reference. Satellites, vibrations and surfaces are left out.", "The level's depth is from the crystal's own cell, and the screening part from two runs of the supercell with the same settings, with the hole and without. There the hole's atom is a species of its own, and the others may have softer PAW files.", "The reference was calculated at its measured structure."], "values": {"binding_energy_from_the_fermi_level_eV": 203.02, "binding_energy_shift_eV": 0.72, "initial_state_part_eV": 0.77, "screening_part_eV": -0.05, "binding_energy_from_the_fermi_level_by_site_eV": {"Nb1": 203.24, "Nb2": 202.94, "Nb3": 202.98}, "binding_energy_shift_by_site_eV": {"Nb1": 0.94, "Nb2": 0.64, "Nb3": 0.68}, "initial_state_part_by_site_eV": {"Nb1": 1.04, "Nb2": 0.7, "Nb3": 0.7}, "screening_part_by_site_eV": {"Nb1": -0.1, "Nb2": -0.06, "Nb3": -0.02}, "counted_from": "the Fermi level", "reference_counted_from": "the Fermi level"}, "structure": {"cell": {"a": 9.956, "c": 5.143}, "sites": [["Nb", "4f", 0.392, 0.392, 0], ["Nb", "8i", 0.1252, 0.4619, 0], ["Nb", "8j", 0.1781, 0.1781, 0.2534], ["Pt", "2a", 0, 0, 0], ["Pt", "8i", 0.0675, 0.7354, 0]], "relaxed_in": "r²SCAN", "starting_structure": "a calculated one from the Materials Project"}, "ground_state": {"method": "r²SCAN", "program": "our DFT code", "energy_above_hull_meV_per_atom": 4, "magnetic_order": "none"}, "run_times": {"this_property": ["VASP, r²SCAN ground state with its core levels, 2 runs: 19 s (1 atom, 23×23×23 k-mesh) and 15 min (30 atoms, 180 k-points) on 16 vCPUs (AMD EPYC).", "VASP, r²SCAN ΔSCF core-level binding energy from a ground state and a core-hole run, 4 runs: from 7.2 min (27 atoms, 4×4×4 k-mesh) to 17 min (60 atoms, 3×3×3 k-mesh) on 16 vCPUs (AMD EPYC), summing to 50 min.", "Together these used 17 vCPU-hours.", "Its runs, timed or not, include those on its reference."]}}